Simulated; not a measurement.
{"defect": "a dangling bond on As, backed by one As, one Ga and one In", "passivant": "O in place of the As", "place": "1.3 Å into the In₀.₅Ga₀.₅As from interface 2, the lower As-terminated (001) face of In₀.₅Ga₀.₅As under Al₂O₃", "stack": "Al₂O₃ on As-terminated In₀.₅Ga₀.₅As(001)", "series": ["one dangling bond's passivants (at H108, a dangling bond on As, backed by one As, one Ga and one In) in a stack of Al₂O₃ on As-terminated In₀.₅Ga₀.₅As(001), by the passivant", "O in place of the As on the dangling bonds in a stack of Al₂O₃ on As-terminated In₀.₅Ga₀.₅As(001)"], "model": "The clean cell has 247 atoms and is 11.8 × 11.7 Å in the plane. It repeats 20 Å of In₀.₅Ga₀.₅As and 12 Å of amorphous Al₂O₃, with no vacuum. The cell is a periodic stack of 20 Å of In₀.₅Ga₀.₅As(001), at its own r²SCAN lattice in the plane, and 12 Å of amorphous Al₂O₃, of about 3.2 g/cm³. The alloy is ordered, with In and Ga in alternate planes that are normal to the interface. The channel's two faces have 13 As–Al and 4 As–H bonds, and 4 As–As between their own atoms. The film has just enough oxygen to close every shell. The learned potentials NEP89 and PET-MAD melted the film and cooled it over about 110 ps, with restraints that kept the faces' chosen bonds, the layers and a small dipole, and kept it from crystallising. It was chosen from several such quenches for a clean gap and a weak field in the channel, in r²SCAN. r²SCAN made and undid 12 defects in it, to let it settle, and relaxed its atoms and its period. A real interface has many local structures, and this is only one model. Its faces' As was allowed to bond to the film's metal but not to O, which sets a large dipole. Seven As atoms there are threefold. In HSE06 the film's bands, and probably its defects' levels with them, lie 1.7 eV lower against the channel than on a cation-terminated (001) face, and the barrier for electrons is 1.1 eV in place of 2.8. Measured barriers are nearer the latter.", "method": "Plane-wave PAW DFT in our DFT code, with waves that fade out about a cutoff of 510 eV and end at 561, the one k-point (¼, ¼, ¼) and 0.01 eV of Gaussian smearing. The meta-GGA r²SCAN and the screened hybrid HSE06 each relaxed all the atoms, at a fixed lattice. The learned potential PET-MAD, which knows no charge, relaxed 11 starts of the bare defect and 15 with the passivant, and proposed their forms. Rough neutral single points, and then the relaxed states' orbitals, suggested which charges could be stable with the Fermi level between about -1.6 and 1.9 eV on HSE06's scale below. No charge past ±4 was tried, nor past ±2 in a cell that differs from the clean one only by an O atom or an added H. r²SCAN relaxed the likeliest forms, and any that were built by rule, with the charge +1, 0 or −1 when bare and +2, +1, 0, −1 or −2 with the passivant. HSE06 relaxed the lowest of them, and further starts. Each charge's lowest state was then solved again with a free spin and a search for lower electronic states. A charge counts only if it stays at the defect, and its periodic images are removed by this study's own solution of Komsa and Pasquarello's model for layered dielectrics. The single points are only of the charges that HSE06 holds. So small a cell can't show a shallow level. A layer's band edges are calculated apart, in the same functional on a k-mesh, and lined up by the potential at its inner atoms. They are the bulk material's, and lack a thin layer's confinement, though a monolayer's are those of the lone sheet. A crystal's have r²SCAN's shift from spin–orbit coupling, which nothing else has, and a glass's lie in the tails of its bands. No energy has vibrations or temperature.", "known_errors": "Against 10 measured activation energies of H₂'s reaction with dangling bonds and of the H's loss, with zero-point terms, HSE06 was 0.35 eV off on average (16% of their size). That missed our marks, but beat predicting no change between like cases. The others' mean misses were: HISS 0.36 eV (17%), r²SCAN 0.39 eV (18%). At the Si and Ge of a channel, its barriers counted from H₂ in the gas were on average 0.33 eV too low (21%), and its energies to free an H atom 0.48 eV too high (18%). Some of the measured barriers count from H₂ dissolved in the oxide, which could move that first error by 0.1 eV (6%) either way. Those are all in Si, SiGe, SiC or SiO₂, and no other material's, passivant's or step's energy was checked. r²SCAN's anharmonic X–H stretches were on average 2.6% from 12 measured ones, some of them on free surfaces. That failed our check, as it did no better between like cases than predicting no change. Against 10 measured levels of dangling bonds at Si and SiC under SiO₂, HSE06 was 0.58 eV off on average (28% of the gap). That failed our check, as it did no better between like cases than predicting no change. On Si its +1/0 levels were on average 0.31 eV too low (28%), and its 0/−1 levels 0.13 eV too high (12%). On SiC those of a C adatom over a second-layer C, which may not be the measured centre, were 2.01 eV too high (62%). Against 46 measured levels of main-group defects in bulk crystals, placed in the middle of such stacks' channels, HSE06 gave a value for 43, and was 0.13 eV off on average (7% of the gap). That missed our marks, but beat predicting no change between like cases. Against 24 measured levels of transition metals placed likewise, HSE06 was 0.18 eV off on average (13% of the gap). That passed our check. Against 9 measured levels in insulators, which are less surely assigned, HSE06 gave a value for 7, and was 0.54 eV off on average (8% of the insulator's calculated gap), mostly too low. That missed our marks, but beat predicting no change between like cases. Against 36 measured valence offsets at insulators, HSE06 was 0.73 eV off on average (36% of their size), mostly too low. That missed our marks, but beat predicting no change between like cases. HSE06's isotropic hyperfine couplings were a median of 22% from 9 measured ones. That missed our marks, but beat predicting no change between like cases. This stack's HSE06 barrier for holes from In₀.₅Ga₀.₅As into amorphous Al₂O₃, as a mean over its interfaces, is 1.17 eV (44%) over one laboratory's measurement. This stack's HSE06 barrier for electrons from the valence edge of In₀.₅Ga₀.₅As into amorphous Al₂O₃, as a mean over its interfaces, is 1.76 eV (52%) under the median of 2 laboratories' measurements. A 4×4 k-mesh moved r²SCAN's formation energies of seven defects by up to 0.03 eV (about 1%) in a stack on Si that is 12 Å wide, and a Si vacancy's by 0.18 eV (about 5%) in one of 11 Å. The search for forms had one round unless the method says two, and it can miss a lower one, above all in a glass. After one round, a harder search put some charge over 0.1 eV lower in r²SCAN in 18 of 70 random defects, by 0.55 eV on average (19% of those formation energies) and up to 1.3. After two, a third round did so in 8 of 50 others, by 0.47 eV on average (23% of those formation energies) and up to 1.0. A state with fewer than two unpaired electrons had our DFT code's light search for lower electronic states, and its standard one lowered none of 180 such states. In 139 defects, VASP's r²SCAN levels on the same structures differed by 0.02 eV on average (0.8% of the first layer's HSE06 gap). In 73 cases drawn at random, a wider search from another seed found a passivated form over 0.1 eV lower in r²SCAN for 21, by up to 3.44 eV (74% of its binding energy). In 69 cases, VASP's r²SCAN binding energy on the same structures differed by 0.03 eV on average (0.5%).", "notes": ["Where a charge has rebonded, that goes into its binding and reaction energies too.", "At a level outside the gap of In₀.₅Ga₀.₅As, one of the two charges would in time give its carrier to those bands. It stays at the defect here, since this thin cell's gap is wider or its own atoms hold it.", "Bare: In HSE06's charge +1 every held start rebonded, so that the defect left the site at which it was made, or spread into the glass. A level to a charge that stayed includes that rearrangement, which needn't be undone when the carrier returns.", "With the passivant: In HSE06's charge +2 every held start rebonded, so that the defect left the site at which it was made, or spread into the glass. A level to a charge that stayed includes that rearrangement, which needn't be undone when the carrier returns.", "With the passivant: In charge 0 the atoms ended in different forms in HSE06 and r²SCAN, so part of their difference is one of structure.", "With the passivant: In r²SCAN charge 0 has another spin than in HSE06."], "conventions": "Edges, levels and orbitals count from each functional's own valence edge of In₀.₅Ga₀.₅As, where that layer comes nearest to the bare defect. A built-in field makes that edge vary with depth, which moves any energy that changes the charge. A binding energy is what it takes to remove the passivant, and a reaction energy is negative where passivation gives energy off. A solid element has its r²SCAN structure, with rVV10 for As, a dense k-mesh, and no spin unless it's Cr, Mn, Fe, Co or Ni. An energy at an edge or at mid-gap has the Fermi level there in In₀.₅Ga₀.₅As, and each defect in its lowest held charge. Atoms keep their numbers in the clean stack, added ones follow those, and z runs across the layers. Each near atom is at its periodic image nearest the defect, so a bond may cross the cell's edge. An IAO charge is an atom's charge in our DFT code's intrinsic atomic orbitals.", "band_edges_eV": {"HSE06": {"In₀.₅Ga₀.₅As": {"valence": 0.0, "conduction": 0.52}, "amorphous Al₂O₃": {"valence": -3.58, "conduction": 1.86}}, "HISS": {"In₀.₅Ga₀.₅As": {"valence": 0.0, "conduction": 0.84}, "amorphous Al₂O₃": {"valence": -4.18, "conduction": 2.33}}, "TASK": {"In₀.₅Ga₀.₅As": {"valence": 0.0, "conduction": 0.83}, "amorphous Al₂O₃": {"valence": -3.32, "conduction": 2.8}}, "r²SCAN": {"In₀.₅Ga₀.₅As": {"valence": 0.0, "conduction": 0.19}, "amorphous Al₂O₃": {"valence": -2.95, "conduction": 1.43}}, "G₀W₀ from HSE06, in the bulk crystal, on HSE06's scale, with no like correction to the defect's levels": {"known_error": "G₀W₀'s edges aren't shown to be better than the hybrids'. It has no vertex terms or vibrations, its gap of Si is 1.41 eV, or 26% over the 1.12 measured at room temperature, and a start from r²SCAN made seven crystals' gaps 6 to 15% narrower.", "In₀.₅Ga₀.₅As": {"valence": -0.53, "conduction": 0.14}}}, "reaction_energy_at_mid-gap_eV": {"exchanging atoms with O₂ molecules and grey As": {"HSE06": -1.01, "HISS": -1.17, "r²SCAN": -1.19}}, "effect on the gap of In₀.₅Ga₀.₅As": {"bare, it has the charge −1 across the gap, as a fixed charge or an ionised acceptor; with the passivant, it has a deep level in the gap": ["HSE06", "TASK"], "bare, it has a deep level in the gap, with a charge that has rebonded; with the passivant, it has a deep level in the gap": ["HISS"], "bare, it has the charge −1 across the gap, as a fixed charge or an ionised acceptor; with the passivant, it has the charge −1 across the gap, as a fixed charge or an ionised acceptor": ["r²SCAN"]}, "lowest_held_charges_as_the_Fermi_level_rises_through_that_gap": {"bare": {"HSE06": ["−1"], "HISS": ["+1", "−1"], "TASK": ["−1"], "r²SCAN": ["−1"]}, "passivated": {"HISS": ["0", "−1", "−2"], "TASK": ["−1", "−2"], "r²SCAN": ["−1"]}}, "charge_transition_levels_eV": {"bare": {"+1/0, which are never the lowest together in HSE06": {"HSE06": 0.0, "HISS": 0.05, "TASK": -0.36}, "+1/−1": {"HSE06": -0.08, "HISS": 0.01, "TASK": -0.38}, "0/−1, which are never the lowest together in HSE06": {"HSE06": -0.17, "HISS": -0.04, "TASK": -0.4}}, "passivated": {"+2/0": {"HSE06": -0.6, "TASK": -1.03, "r²SCAN": -0.84}, "0/−1": {"HSE06": 0.24, "HISS": 0.18, "TASK": -0.24, "r²SCAN": 0.0}}}, "agreement_of_the_functionals": {"all_give_the_reaction_with_the_elements_one_sign": true}, "bare_at_mid-gap_in_HSE06": [{"charge": "−1", "net_spin_moment_mu_B": 0, "atoms": [{"atom": "As8", "bonds_angstrom": {"Ga14": 2.493, "As7": 2.5, "In11": 2.626}, "bond_angles_degrees": [95.3, 101.2, 108.5], "iao_charge": -0.14, "iao_charge_in_the_clean_stack": 0.1}], "largest_move_of_a_host_atom_angstrom": {"within 5 Å": 0.44, "beyond": 0.08}, "included_correction_for_periodic_images_eV": 0.05}], "passivated_in_HSE06": [{"charge": "+2", "net_spin_moment_mu_B": 0, "atoms": [{"atom": "O248", "bonds_angstrom": {"As7": 1.912, "As24": 1.913, "In11": 2.348}, "bond_angles_degrees": [90.1, 108.3, 141.9], "iao_charge": -0.72}, {"atom": "In11", "bonds_angstrom": {"O248": 2.348, "As3": 2.583, "As19": 2.597}, "bond_angles_degrees": [94.3, 121.2, 140.2], "iao_charge": 0.52, "iao_charge_in_the_clean_stack": 0.25}, {"atom": "As24", "bonds_angstrom": {"O248": 1.913, "Ga32": 2.49, "Ga16": 2.492, "In27": 2.873}, "bond_angles_degrees": [83.2, 98.6, 101.1, 111.4, 128.7, 135.2], "iao_charge": 0.27, "iao_charge_in_the_clean_stack": -0.19}], "new_bonds_angstrom": {"As7–O248": 1.91, "In11–O248": 2.35, "As24–O248": 1.91, "Al118–O183": 2.13}, "broken_bonds_angstrom": {"In11–As24": 3.03}, "largest_move_of_a_host_atom_angstrom": {"beyond": 0.35}, "localised_orbitals": [{"eV": 0.45, "spin": "both", "filling": 0.0, "share_on_the_near_atoms": 0.65, "largest_shares": {"As7": 0.11, "As24": 0.11, "In11": 0.09, "O248": 0.08}}], "included_correction_for_periodic_images_eV": 0.18}, {"charge": "0", "net_spin_moment_mu_B": 0, "atoms": [{"atom": "O248", "bonds_angstrom": {"As7": 1.788, "In11": 2.12}, "bond_angles_degrees": [121.1], "iao_charge": -0.83}], "new_bonds_angstrom": {"As7–O248": 1.79, "In11–O248": 2.12}, "largest_move_of_a_host_atom_angstrom": {"within 5 Å": 0.43, "beyond": 0.15}, "included_correction_for_periodic_images_eV": 0.0}, {"charge": "−1", "net_spin_moment_mu_B": 1, "atoms": [{"atom": "O248", "bonds_angstrom": {"Ga14": 1.764, "In11": 2.05}, "bond_angles_degrees": [122.4], "iao_charge": -0.82}, {"atom": "As7", "bonds_angstrom": {"Ga16": 2.474, "Al111": 2.615, "In15": 2.721}, "bond_angles_degrees": [109.4, 116.0, 134.6], "iao_charge": -0.13, "iao_charge_in_the_clean_stack": -0.18}, {"atom": "As5", "bonds_angstrom": {"Al115": 2.448, "Al147": 2.458, "In13": 2.626}, "bond_angles_degrees": [69.2, 80.1, 136.7], "iao_charge": -0.49, "iao_charge_in_the_clean_stack": -0.39}, {"atom": "Ga14", "bonds_angstrom": {"O248": 1.764, "As22": 2.431, "As23": 2.452}, "bond_angles_degrees": [111.6, 121.4, 122.4], "iao_charge": 0.56, "iao_charge_in_the_clean_stack": 0.12}], "new_bonds_angstrom": {"In11–O248": 2.05, "Ga14–O248": 1.76}, "broken_bonds_angstrom": {"As5–Ga14": 3.89}, "largest_move_of_a_host_atom_angstrom": {"within 5 Å": 0.99, "beyond": 0.25}, "hirshfeld_spins": {"As7": 0.73}, "hyperfine_couplings_MHz": [{"atom": "As7", "isotope": "As-75", "isotropic": 73.2, "principal_values": [-170.6, -163.9, 554.2]}, {"atom": "Ga16", "isotope": "Ga-69", "isotropic": -64.4, "principal_values": [-69.0, -63.2, -60.9]}, {"atom": "As24", "isotope": "As-75", "isotropic": 41.0, "principal_values": [29.1, 30.4, 63.4]}, {"atom": "As23", "isotope": "As-75", "isotropic": 17.6, "principal_values": [10.6, 11.2, 31.1]}], "localised_orbitals": [{"eV": 1.02, "spin": "down", "filling": 0.0, "share_on_the_near_atoms": 0.69, "largest_shares": {"As7": 0.55}}], "included_correction_for_periodic_images_eV": 0.05, "near_atoms_angstrom": {"O248": [0.61, 1.06, 0.36], "In11": [1.96, -0.31, 1.07], "As7": [-1.64, -1.8, -0.47], "Ga14": [-0.3, 2.13, 1.43], "As24": [0.55, -1.84, 2.67], "Al111": [-0.53, -1.68, -2.84], "As23": [-2.19, 0.96, 2.48], "O167": [-0.58, -0.04, -3.42], "Ga16": [-0.6, -3.38, 1.13], "In15": [-3.65, -0.45, 0.76], "O156": [1.38, -1.78, -3.13], "As3": [2.95, -2.49, -0.2], "Al233": [-1.29, 1.49, -3.63], "O241": [0.06, 2.61, -3.23], "Ga32": [-0.85, -0.44, 4.06], "As6": [1.16, -4.26], "As19": [3.72, 1.01, 2.53], "As22": [0.68, 4.11, 2.44], "Al147": [-1.02, 4.05, -2.75], "As5": [-1.58, 5.17, -0.63], "In13": [-3.71, 5.44, 0.88], "Al115": [-3.25, 5.66, -2.35]}}, {"charge": "−2", "net_spin_moment_mu_B": 0, "atoms": [{"atom": "O248", "bonds_angstrom": {"Ga14": 1.764, "In11": 2.044}, "bond_angles_degrees": [122.9], "iao_charge": -0.82}, {"atom": "As5", "bonds_angstrom": {"Al147": 2.448, "Al115": 2.457, "In13": 2.628}, "bond_angles_degrees": [69.3, 79.5, 137.6], "iao_charge": -0.5, "iao_charge_in_the_clean_stack": -0.39}, {"atom": "Ga14", "bonds_angstrom": {"O248": 1.764, "As22": 2.433, "As23": 2.451}, "bond_angles_degrees": [112.3, 119.9, 122.8], "iao_charge": 0.55, "iao_charge_in_the_clean_stack": 0.12}], "new_bonds_angstrom": {"In11–O248": 2.04, "Ga14–O248": 1.76}, "broken_bonds_angstrom": {"As5–Ga14": 3.8}, "largest_move_of_a_host_atom_angstrom": {"within 5 Å": 1.03, "beyond": 0.2}, "included_correction_for_periodic_images_eV": 0.19}], "higher_forms_with_the_passivant": {"charge 0": {"HSE06": [{"eV_higher": 0.03, "net_spin_moment_mu_B": 2, "new_bonds_angstrom": {"In11–O248": 2.06, "Ga14–O248": 1.77}, "broken_bonds_angstrom": {"As5–Ga14": 3.94}}], "r²SCAN": [{"eV_higher": 0.06, "net_spin_moment_mu_B": 0, "new_bonds_angstrom": {"As7–O248": 1.8, "In11–O248": 2.13}}, {"eV_higher": 0.12, "net_spin_moment_mu_B": 0, "new_bonds_angstrom": {"As7–O248": 1.92, "In11–O248": 2.28, "Ga14–O248": 2.08}}, {"eV_higher": 0.42, "net_spin_moment_mu_B": 0, "new_bonds_angstrom": {"In11–O248": 2.06, "Ga14–O248": 1.77}, "broken_bonds_angstrom": {"As5–Ga14": 3.8}}]}}, "charges_tried_and_not_held_with_the_passivant": {"HSE06": {"+1": "the charge or a change of bonds went elsewhere in the stack"}, "r²SCAN": {"+1": "the charge or a change of bonds went elsewhere in the stack"}}, "run_times": ["r²SCAN relaxation in our DFT code, 17 runs (246 to 247 atoms): 157 to 1,130 s each on 16 vCPUs (AMD EPYC, Intel Xeon).", "search of the defect's forms with the learned potential PET-MAD, 3 runs (246 atoms): 114 to 336 s each on 16 vCPUs (AMD EPYC, Intel Xeon).", "r²SCAN single point with a search for lower states in our DFT code, 4 runs (246 to 247 atoms): 108 to 137 s each on 32 vCPUs (AMD EPYC).", "r²SCAN rough single points on the proposed forms in our DFT code, 4 runs (246 atoms): 38 to 276 s each on 16 vCPUs (AMD EPYC, Intel Xeon).", "HSE06 relaxation in our DFT code, 4 runs (246 to 247 atoms): 280 to 1,884 s each on 32 vCPUs (AMD EPYC, Intel Xeon).", "HSE06 single point with a search for lower states in our DFT code, 3 runs (246 to 247 atoms): 51 to 54 s each on one H200.", "HSE06 relaxation in our DFT code, 2 runs (246 atoms): 22 to 32 s each on one H200.", "HSE06 relaxation in our DFT code, 5 runs (246 atoms): 37 to 85 s each on one H100.", "HSE06 single point with a search for lower states in our DFT code, 5 runs (246 atoms): 54 to 60 s each on one H100.", "HISS single point with a search for lower states in our DFT code, 4 runs (246 to 247 atoms): 68 to 86 s each on one H200.", "TASK single point with a search for lower states in our DFT code, 4 runs (246 to 247 atoms): 102 to 262 s each on 32 vCPUs (AMD EPYC).", "r²SCAN relaxation in our DFT code, 15 runs (246 to 247 atoms): 16 to 37 s each on one H100.", "r²SCAN single point with a search for lower states in our DFT code, 2 runs (246 atoms): 23 to 29 s each on one H100.", "HISS single point with a search for lower states in our DFT code, 4 runs (246 atoms): 70 to 89 s each on one H100.", "TASK single point with a search for lower states in our DFT code, 4 runs (246 atoms): 15 to 22 s each on one H100.", "relaxations with a learned potential, and not DFT, 8 runs (246 atoms): 3 to 11 s each on one shared H100."]}